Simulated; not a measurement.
{"formula": "La2Co4Ge3Sb", "space_group": "P4mm", "property": "relaxed structure and formation energy", "method": {"name": "r²SCAN", "program": "dft", "known_error": "On magnetic metals in our tests, it missed measured formation enthalpies by 0.08 eV per atom and volumes by 2% on average. Its competing phases and elements may have used any of our builds. Put on one zero, their energies agreed within 0.13 meV per atom in nine of ten, but about one magnetic run in fifty ended in another state."}, "notes": ["A learned potential took the relaxation's first steps, and DFT finished it. No distortion of lower symmetry was looked for, except any that an order of spins or orbitals brings, so the crystal may be unstable against one.", "The values with spin–orbit coupling rest on a further run, with no atom moved and the spins started along c. All the others leave it out.", "The hull is built from a list of measured and predicted phases of these elements, in the same method. Most of those were relaxed by a learned potential and then loosely by DFT, which in a few left the potential's cell as it was.", "In our tests the cohesive energies of 22 transition metals missed by 0.4 eV per atom on average, and a compound carries its elements' errors in proportion.", "The states at the Fermi level are averaged over about 0.1 eV.", "A label such as La1 counts that element's sites, in the structure's order.", "Our list of phases has no other structure of this formula, so none was compared.", "r²SCAN puts the magnetic metals Cr, Fe and Co too low in energy beside many of their compounds, so one that has been made can seem unstable, most of all where that element is among its competing phases. In our tests, the formation energies of CoSb, Co₂P, Zr₂Co, HfCo₂, FeGe, FeSi and Cr₃Si lay about 0.1 to 0.2 eV per atom above measured ones, but those of Pt's alloys with Cr or Fe (CrPt₃, FePt, FePt₃ and Fe₃Pt) lay about as far below.", "r²SCAN can give a metal moments that are too large, or that the real one lacks, and can choose the wrong order."], "caution": "Some of these results are doubtful; see the notes after them.", "structure": {"cell": {"a": 4.194, "c": 10.334}, "sites": [["La", "1a", 0, 0, 0], ["La", "1b", 0.5, 0.5, 0.4836], ["Co", "2c", 0.5, 0, 0.2395], ["Co", "2c", 0.5, 0, 0.7208], ["Ge", "1a", 0, 0, 0.3487], ["Ge", "1a", 0, 0, 0.6141], ["Ge", "1b", 0.5, 0.5, 0.1358], ["Sb", "1b", 0.5, 0.5, 0.853]], "relaxed_in": "r²SCAN", "before_relaxation": {"source": "a calculated one, made by putting other elements into a structure from the Materials Project or the Crystallography Open Database and relaxing it with the learned potential PET-OMat", "space_group": "P4mm", "cell": {"a": 4.197, "c": 10.368}, "sites": [["La", "1a", 0, 0, 0], ["La", "1b", 0.5, 0.5, 0.4848], ["Co", "2c", 0.5, 0, 0.2402], ["Co", "2c", 0.5, 0, 0.7227], ["Ge", "1a", 0, 0, 0.3487], ["Ge", "1a", 0, 0, 0.6165], ["Ge", "1b", 0.5, 0.5, 0.1376], ["Sb", "1b", 0.5, 0.5, 0.8529]]}}, "values": {"formation_energy_eV_per_atom": -0.522, "energy_above_hull_meV_per_atom": 74, "cohesive_energy_eV_per_atom": 4.62, "band_gap_eV": 0.0, "states_at_fermi_level_per_eV_per_atom": 0.52, "unenhanced_sommerfeld_coefficient_mJ_per_K2_per_mol_of_atoms": 1.22, "density_g_per_cm3": 7.79, "volume_Å3_per_atom": 18.18, "magnetic_order": "antiferromagnetic", "kind_of_order_is_decided_in_this_method": true, "net_moment_μB_per_formula_unit": 0.0, "formation_energy_with_spin_orbit_eV_per_atom": -0.523, "band_gap_with_spin_orbit_eV": 0.0, "states_at_fermi_level_with_spin_orbit_per_eV_per_atom": 0.52, "dimensions_of_bonding": 3, "is_polar": true, "nearest_neighbours_Å": {"Co–Ge": 2.35, "Co–Sb": 2.5, "La–Co": 3.23}, "neighbours": {"La1": "8 Co (4 at 3.24 and 4 at 3.57 Å), 4 Ge at 3.28 Å and 4 Sb at 3.33 Å [1 more Ge at 3.60 Å]", "La2": "8 Co (4 at 3.23 and 4 at 3.28 Å) and 8 Ge (4 at 3.26 and 4 at 3.28 Å) [1 more Ge at 3.59 Å]", "Co1": "4 Ge (2 at 2.35 and 2 at 2.38 Å), 4 Co at 2.97 Å and 4 La (2 at 3.24 and 2 at 3.28 Å)", "Co2": "2 Ge at 2.37 Å, 2 Sb at 2.50 Å, 4 Co at 2.97 Å and 4 La (2 at 3.23 and 2 at 3.57 Å)", "Ge1 and Ge2": "4 Co at 2.37 to 2.38 Å, 1 Ge at 2.74 Å and 4 La at 3.26 to 3.28 Å [more La from 3.60 Å]", "Ge3": "4 Co at 2.35 Å, 1 Sb at 2.92 Å and 4 La at 3.28 Å [1 more La at 3.59 Å]", "Sb": "4 Co at 2.50 Å, 1 Ge at 2.92 Å and 4 La at 3.33 Å [1 more La at 3.82 Å]"}, "lowest_mixture_of_other_formulas": [{"formula": "LaCo2Ge2", "space_group": "I4/mmm", "share_of_atoms": 0.5, "formation_energy_eV_per_atom": -0.537, "structure_is_from": "the Materials Project"}, {"formula": "CoGe", "space_group": "Pnma", "share_of_atoms": 0.2, "formation_energy_eV_per_atom": -0.104, "structure_is_by_analogy": true}, {"formula": "LaSb", "space_group": "Fm-3m", "share_of_atoms": 0.2, "formation_energy_eV_per_atom": -1.534, "structure_is_from": "the Materials Project"}, {"formula": "Co", "share_of_atoms": 0.1}], "energy_above_that_mixture_meV_per_atom": 74}, "notes_on_the_results": {"notes": ["The formation energy is relative to double hcp La, ferromagnetic fcc Co (lower in r²SCAN than its usual form), diamond Ge and rhombohedral Sb.", "In its magnetic order, a distortion strains the crystal by up to 1.3%, which is averaged out in the structure that is given."]}, "run_times": {"relaxation_and_ground_state": ["r²SCAN single point, 8 runs (10 atoms): from 16 s (64 k-points, spin-polarised) to 46 s (256 k-points, spin-polarised, light settings) on 4 vCPUs (AMD EPYC), summing to 4.5 min.", "r²SCAN single point, 17 runs (spin-polarised): from 13 s (20 atoms, 128 k-points, light settings) to 45 s (40 atoms, 64 k-points, light settings) on 16 vCPUs (AMD EPYC), summing to 7.2 min.", "r²SCAN relaxation, 5 runs (spin-polarised): from 23 s (10 atoms, 256 k-points, 5 steps) to 55 s (20 atoms, 100 k-points, 6 steps) on 16 vCPUs (AMD EPYC), summing to 3.3 min.", "r²SCAN single point with band energies (20 atoms, 288 k-points, bands at 150 k-points, spin-polarised): 1.9 min on 16 vCPUs (AMD EPYC).", "r²SCAN single point with density of states (20 atoms, 75 k-points, 600-point k-mesh for the density of states, spin-polarised): 57 s on 16 vCPUs (AMD EPYC).", "r²SCAN+SOC single point with density of states (20 atoms, 75 k-points, 600-point k-mesh for the density of states): 3.0 min on 16 vCPUs (AMD EPYC).", "Together these used 4.7 vCPU-hours."]}}